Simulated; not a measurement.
{"formula": "LuMn2O5", "space_group": "Pbam", "property": "refractive index and optical absorption", "method": {"name": "r²SCAN+U by independent particles, moved to HSE06's gap, without excitons, local fields, phonons or spin–orbit coupling", "program": "dft", "known_error": "We have no test on magnets, and in our tests on 54 other crystals with direct gaps over 1.2 eV, it missed the refractive index measured below the gap by 3% on average."}, "notes": ["In a magnet one shift for all transitions is crude, and those within an ion's own shell, which colour many such crystals, are missing. Its magnetic order, with its orbitals, has less symmetry than the given structure, and so adds to any difference between polarisations. Domains, or warmth, would average that part out.", "r²SCAN puts lutetium's filled 4f level too high, so it may form the valence top here or mix into it, where a real crystal's doesn't.", "The onsets share the error of HSE06's gap. In our tests on 44 magnetic insulators of 3d metals, HSE06 missed the measured gap, mostly an edge of absorption, by 0.7 eV on average, and was usually too wide.", "The remaining notes are on the crystal's structure and ground state.", "In our tests on oxides, the gap in r²SCAN with a U missed measured ones by 0.5 eV on average, and was about as often too wide as too narrow.", "r²SCAN+U can choose the wrong magnetic order, or give one to a crystal that really has none."], "values": {"refractive_index_at_long_wavelengths": 2.28, "electronic_permittivity": 5.21, "refractive_index_at_589_nm": 2.38, "refractive_index_at_589_nm_by_polarisation": {"along a": 2.27, "along b": 2.41, "along c": 2.46}, "birefringence_at_long_wavelengths": 0.176, "birefringence_at_589_nm": 0.192, "abbe_number": 17, "onset_of_direct_absorption_at_1_per_μm_eV": 3.4, "onset_above_band_gap_eV": 0.35, "onset_of_direct_absorption_at_10_per_μm_eV": 3.72, "direct_absorption_at_589_nm_per_μm": 0, "efficiency_of_an_ideal_solar_cell_0.5_μm_thick_by_direct_absorption_percent": 2.1}, "structure": {"cell": {"a": 7.155, "b": 8.408, "c": 5.67}, "sites": [["Lu", "4g", 0.1357, 0.3299, 0], ["Mn", "4e", 0, 0, 0.2535], ["Mn", "4h", 0.0863, 0.652, 0.5], ["O", "4f", 0, 0.5, 0.2682], ["O", "4g", 0.1643, 0.0588, 0], ["O", "4h", 0.1501, 0.071, 0.5], ["O", "8i", 0.1102, 0.7942, 0.2397]], "relaxed_in": "r²SCAN+U (U = 1.7 eV on Mn)", "starting_structure": "a measured one from the Crystallography Open Database"}, "ground_state": {"method": "r²SCAN+U", "program": "dft", "energy_above_hull_meV_per_atom": 0, "magnetic_order": "antiferromagnetic"}, "notes_on_the_results": {"notes": ["Every transition is moved up by 1.35 eV, which makes the least direct gap 3.08 eV, as in HSE06. The band gap in HSE06 is 3.04 eV, and without phonons nothing is absorbed between the two.", "The transition across r²SCAN+U's least direct gap is forbidden or nearly so: its Kane energy 2|p|²/m is under 0.01 eV. The first transition at that point whose mean Kane energy is 1 eV or more lies 1.71 eV higher.", "Direct absorption that is under 1 per μm, but can still matter in a thick piece, begins at the least direct gap of 3.08 eV.", "Some polarisation reaches 1 per μm at 3.31 eV, and at 3.49 eV all of them do, a spread of 0.18 eV. By axis, it is first reached at 3.43 eV along a, 3.49 eV along b and 3.31 eV along c.", "Up to 10 eV, the mean ε₂, smoothed by 0.1 eV, has a peak of 6.5 at 5.4 eV.", "Sunlight (AM1.5G) offers 1.6 mA/cm² above the band gap of 3.04 eV, of which a film 500 nm thick on a mirror, with no reflection at its front, absorbs 0.8. With only the radiative loss of a perfect absorber with that gap, a film's efficiency would be 2.1%."]}, "run_times": {"this_property": ["HSE06 single point with band energies (64 atoms, 9 k-points, bands at 3 k-points, spin-polarised): 1.8 min on 32 vCPUs (AMD EPYC).", "r²SCAN+U single point with independent-particle optics (64 atoms, 64 k-points, 621 bands, k·p interpolation between the k-points, spin-polarised): 12 min on 16 vCPUs (AMD EPYC).", "r²SCAN+U single point with independent-particle optics (64 atoms, 64 k-points, 1 k-point for the optics, 204 empty bands, spin-polarised): 15 min on 16 vCPUs (AMD EPYC).", "Together these used 8.3 vCPU-hours."]}}